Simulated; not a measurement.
{"material": "amorphous SiO₂/largely crystalline HfO₂ with an oxide layer of 75% Tc and 25% Nb", "family": "dipole layers between amorphous silica and largely crystalline hafnia", "design": {"dopant": "Nb", "codopant": "Tc", "share": 75}, "added_cations_1e14_per_cm2": {"Nb": 1.81, "Tc": 5.44}, "method": "Learned potentials made this structure. NEP89 quenched the two films, and PET-MAD relaxed them, and then, with every mass set to 25 u, melted the middle of the stack at 5000 K, held it at 3200 K for 4.5 ps, cooled it to 1400 K in 9 ps and then to 100 K, and relaxed it. r²SCAN at 500 eV (PAW, Γ point, dipole correction) then relaxed it for up to 12 steps, towards 0.12 eV/Å. Atoms tagged 0 stayed where the potentials put them, and those tagged 2 moved as one body. The undoped stacks' and crystalline oxides' values were calculated beforehand in the DFT code, with the same PAW files. A threshold shift is the vacuum step of a blank, which is the same stack with a layer of HfO₂, less this stack's. In trials with Tc alone, no chain of bonds joined the silica to the hafnia in 8 of 11 cells. The shift of such a cell is that of two separate faces with the oxide between them, and not of a bonded gate stack.", "check_against_measurements": "This method missed its check: for six elements, differences between mean shifts were 0.32 V off, where 0.25 was allowed and predicting no change gives 0.44. That supports a large change's direction, and not its size. The other quantities are unchecked. No measured shift was compared for Nb. No measured shift was compared for Tc.", "limits": "There is no silicon channel, gate metal or fixed charge, and the layer was put at the interface by hand. The potentials have no explicit long-range electrostatics. PET-MAD's energies favour large dipoles more than r²SCAN's do, so it probably exaggerates differences between layers. The slab's free faces can set its gap. The melt's height is fixed by an assumed volume for each oxide, which the added thickness mostly repeats.", "note": "This is one small glass. Its step scatters from glass to glass by 0.6 to 1.2 V, depending on the layer, so only the mean of many is a prediction. A state's shares are as the DFT code divides it among the atoms, and another division would give other shares.", "zero_of_the_shifts": "The blank only adds HfO₂ to HfO₂, which should shift nothing, yet its vacuum step lies 0.26 ± 0.05 V from that of the stack with no layer, for an unknown cause. So the zero of these shifts is unsure by about that much, and those from the blank were mostly more negative than the measured ones.", "r2SCAN": {"vacuum_step_hafnia_less_silica_eV": -0.435, "slab_gap_eV": 0.467, "highest_filled_state_shares": {"Si": 0.0, "O": 0.94, "Hf": 0.06, "Nb": 0.0, "Tc": 0.0}, "lowest_empty_state_shares": {"Si": 0.02, "O": 0.49, "Hf": 0.0, "Nb": 0.0, "Tc": 0.49}, "threshold_shift_V": -1.431, "largest_force_left_eV_per_angstrom": 0.822, "dopants": {"Nb": {"effective_coordination_number": 4.59, "oxygen_bond_angstrom": 1.9, "share_of_its_oxygens_on_Si": 0.3, "share_of_its_oxygens_on_Hf": 0.4}, "Tc": {"effective_coordination_number": 4.09, "oxygen_bond_angstrom": 1.735, "share_of_its_oxygens_on_Si": 0.15, "share_of_its_oxygens_on_Hf": 0.31}}, "Si_O_Si_bridges": 43, "oxygens_on_one_Si": 10, "O_O_bonds": 0}, "structure_from_the_learned_potentials": {"cell_angstrom": [10.5, 10.5, 32.0], "elements": "Si O O O O Si O Si O O O O O O O O Si O O O O Si Si O Si Si Si Si O O O O O O O O O Si O O O Si Si O O O Si O Si Si Si Si O O Si O O O O O O O Si Si O O Si Si O Si O O O O O O O Hf O O O O O O Hf Hf Hf Hf Hf Hf Hf O O Hf Hf Hf Hf Hf Hf Hf Hf Hf Hf O O O O O Hf O O O Hf O O Hf O O O O O O O O O O O O O Hf O O Hf O O O O O Hf O O O O O O O Nb O Tc O Tc O O O O O O O O O O O O O O O O O Tc Nb O Tc O O Tc O O Tc", "tags": "0000011001100101111111111000100010000001101111100111010010010100111111102211121211121211122221211111122122122111212211122212221222112222111221121111111111111111111111111111111111", "positions_angstrom": [[9.438, 1.567, 7.545], [3.667, 6.087, 7.704], [10.252, 8.343, 5.925], [7.912, 2.169, 7.698], [0.241, 3.894, 8.826], [2.894, 7.663, 13.349], [6.35, 2.605, 14.374], [0.986, 3.529, 7.453], [6.335, 0.138, 7.46], [4.065, 6.524, 13.413], [5.867, 8.258, 11.984], [3.45, 8.221, 9.228], [4.907, 9.695, 5.568], [6.315, 2.872, 11.808], [9.073, 8.654, 8.424], [6.792, 9.344, 20.277], [0.332, 6.723, 11.898], [8.212, 1.431, 11.035], [0.022, 5.234, 11.234], [0.998, 7.998, 20.495], [10.204, 7.824, 10.877], [6.228, 7.001, 10.978], [8.975, 0.417, 12.014], [4.542, 1.137, 13.081], [9.756, 4.764, 9.832], [6.342, 1.71, 7.815], [2.511, 9.424, 8.638], [1.383, 8.343, 6.128], [6.23, 4.12, 16.949], [2.467, 2.821, 7.575], [5.47, 8.047, 7.508], [5.261, 2.635, 6.999], [6.204, 5.193, 14.39], [9.355, 0.16, 6.764], [1.267, 4.969, 6.779], [10.402, 2.577, 6.689], [9.43, 6.233, 9.165], [3.481, 10.419, 5.98], [10.253, 1.352, 8.939], [1.834, 10.372, 9.739], [5.356, 6.579, 9.693], [2.72, 5.62, 6.458], [7.292, 2.652, 10.538], [8.361, 3.886, 10.161], [6.218, 2.146, 9.398], [8.601, 8.282, 14.79], [0.128, 3.789, 15.107], [7.583, 8.795, 6.179], [6.082, 9.27, 6.644], [5.343, 2.535, 13.053], [3.444, 0.059, 13.723], [9.082, 7.671, 9.713], [2.229, 6.995, 5.694], [0.996, 1.891, 11.329], [9.071, 9.065, 6.835], [2.196, 9.582, 5.409], [1.977, 0.722, 13.487], [1.453, 8.596, 7.734], [3.56, 4.339, 5.792], [7.617, 7.547, 10.362], [3.37, 10.364, 7.62], [10.066, 10.267, 11.015], [4.518, 7.212, 8.517], [3.714, 2.834, 6.478], [9.821, 1.137, 13.2], [10.129, 6.958, 13.349], [0.842, 1.728, 12.977], [5.1, 5.34, 13.175], [3.7, 10.262, 15.281], [0.563, 0.757, 10.212], [4.828, 1.722, 17.843], [3.457, 1.497, 5.548], [0.279, 9.834, 24.564], [3.783, 2.06, 24.772], [9.302, 7.335, 18.958], [7.971, 2.364, 16.558], [3.909, 6.919, 17.109], [7.282, 0.587, 26.153], [5.894, 3.333, 22.927], [7.278, 9.833, 24.566], [9.65, 0.085, 16.434], [9.699, 6.025, 21.673], [2.24, 8.447, 22.907], [5.53, 6.994, 26.584], [7.124, 2.317, 21.757], [3.781, 0.586, 26.152], [0.356, 3.95, 18.558], [7.205, 8.981, 22.13], [4.834, 7.322, 18.751], [2.03, 8.425, 25.049], [9.031, 3.178, 25.068], [9.029, 4.552, 26.538], [2.031, 1.737, 26.588], [0.12, 4.423, 22.432], [5.53, 8.424, 25.048], [0.369, 7.618, 22.303], [3.21, 8.673, 16.466], [8.084, 5.982, 19.869], [6.829, 5.258, 22.672], [3.488, 6.841, 22.308], [4.318, 10.393, 22.504], [7.28, 5.844, 26.163], [3.78, 5.844, 26.162], [5.309, 8.577, 22.871], [9.03, 6.993, 26.584], [5.529, 9.798, 26.516], [9.121, 4.588, 18.816], [2.028, 4.552, 26.537], [5.531, 3.176, 25.069], [5.1, 5.943, 22.882], [6.165, 0.523, 22.462], [1.731, 3.171, 22.862], [0.28, 5.843, 26.162], [10.431, 7.591, 16.481], [3.778, 4.584, 24.583], [0.281, 0.587, 26.152], [4.147, 10.144, 20.607], [9.115, 8.541, 22.857], [3.614, 1.789, 22.022], [0.279, 4.585, 24.582], [5.53, 4.552, 26.537], [7.281, 4.586, 24.582], [0.862, 3.785, 20.654], [0.28, 2.062, 24.773], [9.033, 9.797, 26.517], [2.029, 6.993, 26.582], [9.906, 9.78, 19.378], [3.78, 7.308, 24.767], [0.279, 7.307, 24.765], [9.03, 8.423, 25.049], [3.815, 7.107, 20.426], [7.329, 4.335, 20.971], [2.032, 3.176, 25.068], [9.031, 1.736, 26.59], [7.28, 7.307, 24.766], [7.282, 2.062, 24.774], [3.624, 4.386, 21.152], [7.212, 0.094, 15.131], [5.595, 0.115, 19.314], [5.533, 1.737, 26.591], [2.031, 9.799, 26.517], [6.54, 6.406, 18.79], [8.692, 0.778, 21.426], [3.776, 9.832, 24.564], [1.162, 5.815, 18.485], [0.938, 3.061, 13.899], [0.617, 7.578, 18.724], [7.948, 9.838, 12.613], [10.049, 0.679, 20.298], [0.414, 3.323, 16.627], [9.655, 6.87, 15.171], [1.73, 8.804, 17.765], [0.36, 5.396, 15.107], [7.272, 6.987, 21.59], [1.646, 5.972, 22.551], [10.085, 1.975, 19.154], [8.391, 5.86, 15.811], [7.703, 6.863, 13.032], [4.397, 3.868, 13.118], [9.036, 3.662, 14.64], [4.715, 9.207, 18.02], [5.976, 5.64, 11.835], [3.442, 9.143, 12.887], [4.001, 4.361, 18.579], [8.956, 3.344, 22.884], [5.955, 8.285, 14.657], [1.88, 7.074, 12.198], [3.624, 3.43, 16.053], [2.673, 3.012, 21.21], [7.296, 3.938, 15.288], [2.324, 7.854, 14.84], [8.054, 0.614, 16.496], [0.975, 0.613, 21.199], [6.316, 1.824, 20.079], [7.098, 8.382, 13.433], [7.291, 10.49, 17.922], [2.546, 2.384, 19.62], [4.652, 3.384, 17.375]]}, "structure_after_r2SCAN": {"cell_angstrom": [10.5, 10.5, 32.0], "elements": "Si O O O O Si O Si O O O O O O O O Si O O O O Si Si O Si Si Si Si O O O O O O O O O Si O O O Si Si O O O Si O Si Si Si Si O O Si O O O O O O O Si Si O O Si Si O Si O O O O O O O Hf O O O O O O Hf Hf Hf Hf Hf Hf Hf O O Hf Hf Hf Hf Hf Hf Hf Hf Hf Hf O O O O O Hf O O O Hf O O Hf O O O O O O O O O O O O O Hf O O Hf O O O O O Hf O O O O O O O Nb O Tc O Tc O O O O O O O O O O O O O O O O O Tc Nb O Tc O O Tc O O Tc", "tags": "0000011001100101111111111000100010000001101111100111010010010100111111102211121211121211122221211111122122122111212211122212221222112222111221121111111111111111111111111111111111", "positions_angstrom": [[9.438, 1.567, 7.545], [3.667, 6.087, 7.704], [10.252, 8.343, 5.925], [7.912, 2.169, 7.698], [0.241, 3.894, 8.826], [2.957, 7.703, 13.317], [6.271, 2.633, 14.362], [0.986, 3.529, 7.453], [6.335, 0.138, 7.46], [4.174, 6.613, 13.307], [5.897, 8.304, 11.9], [3.45, 8.221, 9.228], [4.907, 9.695, 5.568], [6.367, 2.924, 11.799], [9.073, 8.654, 8.424], [6.27, 9.438, 19.985], [0.385, 6.812, 11.843], [8.214, 1.443, 10.996], [-0.015, 5.296, 11.261], [0.939, 8.168, 20.317], [10.503, 7.867, 10.646], [6.339, 7.023, 10.936], [8.954, 0.459, 12.013], [4.547, 1.18, 12.918], [9.77, 4.78, 9.842], [6.342, 1.71, 7.815], [2.511, 9.424, 8.638], [1.383, 8.343, 6.128], [6.336, 4.221, 16.915], [2.467, 2.821, 7.575], [5.47, 8.047, 7.508], [5.261, 2.635, 6.999], [6.156, 5.208, 14.366], [9.355, 0.16, 6.764], [1.267, 4.969, 6.779], [10.402, 2.577, 6.689], [9.43, 6.233, 9.165], [3.481, 10.419, 5.98], [10.253, 1.352, 8.939], [1.814, 10.353, 9.739], [5.472, 6.637, 9.646], [2.72, 5.62, 6.458], [7.306, 2.678, 10.515], [8.373, 3.904, 10.143], [6.218, 2.155, 9.393], [8.548, 8.472, 14.764], [0.05, 3.974, 14.787], [7.583, 8.795, 6.179], [6.082, 9.27, 6.644], [5.336, 2.577, 12.992], [3.458, 0.114, 13.595], [9.199, 7.691, 9.701], [2.229, 6.995, 5.694], [0.938, 1.907, 11.253], [9.071, 9.065, 6.835], [2.196, 9.582, 5.409], [1.998, 0.778, 13.347], [1.453, 8.596, 7.734], [3.56, 4.339, 5.792], [7.795, 7.584, 10.514], [3.37, 10.364, 7.62], [10.016, 10.248, 11.022], [4.518, 7.212, 8.517], [3.714, 2.834, 6.478], [9.832, 1.143, 13.187], [10.009, 7.425, 13.101], [0.831, 1.759, 12.894], [5.131, 5.37, 13.108], [3.713, 10.398, 15.148], [0.531, 0.722, 10.202], [4.547, 2.076, 17.716], [3.457, 1.497, 5.548], [-0.036, 10.216, 24.33], [3.468, 2.442, 24.539], [9.284, 7.568, 18.674], [8.13, 2.507, 16.424], [3.952, 7.293, 17.271], [6.967, 0.969, 25.919], [5.619, 3.682, 22.655], [6.963, 10.215, 24.332], [9.592, 0.065, 16.537], [9.415, 6.386, 21.429], [1.951, 8.793, 22.691], [5.215, 7.376, 26.35], [6.884, 2.686, 21.5], [3.466, 0.968, 25.918], [0.33, 4.157, 18.328], [6.875, 9.214, 21.868], [4.978, 7.87, 18.839], [1.715, 8.807, 24.815], [8.716, 3.56, 24.835], [8.714, 4.934, 26.304], [1.717, 2.119, 26.354], [-0.187, 4.797, 22.242], [5.216, 8.806, 24.815], [0.112, 7.982, 22.086], [3.201, 8.9, 16.451], [8.034, 6.204, 19.62], [6.573, 5.578, 22.421], [3.23, 7.122, 22.169], [4.018, 10.768, 22.259], [6.965, 6.226, 25.929], [3.465, 6.226, 25.929], [4.989, 8.954, 22.648], [8.715, 7.375, 26.35], [5.214, 10.18, 26.282], [9.073, 4.799, 18.598], [1.713, 4.934, 26.304], [5.216, 3.558, 24.836], [4.898, 6.338, 22.771], [5.897, 0.818, 22.052], [1.461, 3.539, 22.649], [-0.035, 6.225, 25.928], [10.544, 7.553, 16.212], [3.463, 4.966, 24.35], [-0.034, 0.969, 25.918], [3.768, 10.554, 20.374], [8.809, 8.903, 22.59], [3.392, 2.232, 21.649], [-0.036, 4.967, 24.348], [5.215, 4.934, 26.303], [6.966, 4.968, 24.349], [0.474, 4.035, 20.509], [-0.034, 2.444, 24.539], [8.718, 10.179, 26.283], [1.714, 7.375, 26.348], [9.799, 9.988, 19.48], [3.466, 7.69, 24.533], [-0.036, 7.689, 24.531], [8.716, 8.805, 24.815], [3.792, 7.5, 20.366], [7.134, 4.652, 20.708], [1.717, 3.558, 24.835], [8.716, 2.118, 26.357], [6.965, 7.689, 24.532], [6.967, 2.444, 24.54], [3.186, 4.908, 21.086], [7.098, 0.202, 15.34], [5.294, 0.557, 19.19], [5.218, 2.119, 26.357], [1.716, 10.181, 26.283], [6.534, 6.754, 18.552], [8.538, 1.287, 21.13], [3.461, 10.214, 24.33], [1.158, 5.981, 18.324], [0.936, 3.136, 13.721], [0.604, 7.75, 18.55], [7.84, 9.99, 12.689], [9.939, 1.037, 20.102], [0.341, 3.708, 16.338], [9.611, 7.017, 14.939], [1.578, 9.061, 17.583], [0.243, 5.562, 14.445], [6.997, 7.287, 21.322], [1.307, 6.321, 22.412], [10.012, 2.128, 18.765], [8.461, 5.905, 15.62], [7.553, 6.908, 13.202], [4.395, 3.921, 12.991], [8.963, 3.74, 14.342], [4.625, 9.685, 17.824], [6.093, 5.679, 11.806], [3.452, 9.182, 12.783], [4.392, 4.714, 18.817], [8.63, 3.747, 22.679], [5.881, 8.536, 14.603], [1.933, 7.01, 12.236], [3.597, 4.168, 16.284], [2.351, 3.451, 20.984], [7.301, 3.969, 15.206], [2.445, 7.905, 14.811], [8.062, 0.758, 16.593], [0.867, 1.146, 21.004], [6.114, 2.274, 19.786], [7.02, 8.484, 13.395], [7.282, 10.93, 18.098], [2.244, 3.122, 19.247], [4.687, 3.783, 17.474]]}, "run_times": ["melt and quench of 2 cells with the learned potential PET-MAD, 64 runs (178 atoms): 2,289 to 5,426 s each on 4 vCPUs (AMD EPYC, Intel Xeon).", "r²SCAN relaxation, 127 runs (178 atoms): 216 to 880 s each on 16 vCPUs (AMD EPYC, Intel Xeon).", "HSE06 single point, 4 runs (178 atoms): 954 to 1,669 s each on 16 vCPUs (AMD EPYC, Intel Xeon)."]}